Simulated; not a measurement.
{"formula": "SrZnOS", "space_group": "Pnma", "property": "spin–orbit splittings at the band edges", "method": {"name": "r²SCAN with spin–orbit coupling", "program": "dft", "known_error": "In our tests on 11 semiconductors with no atom heavier than tellurium, r²SCAN's split-off energies were typically 5% under the measured ones (in Carrier and Wei, arXiv:cond-mat/0403409), while its gaps are usually too narrow, and its spin splittings have had only one test against measurement (Sakano et al., arXiv:1205.3005)."}, "notes": ["The bands, and so the gap, were made self-consistent with spin–orbit coupling, with no atom moved.", "The crystal has an inversion, which with time reversal keeps every level twofold, so no band's spins are split.", "The remaining notes are on the crystal's structure and ground state.", "The gap in r²SCAN is typically 20 to 30% too narrow, by our tests."], "structure": {"cell": {"a": 5.969, "b": 3.916, "c": 13.347}, "sites": [["Sr", "4c", 0.2527, 0.25, 0.0989], ["Zn", "4c", 0.3234, 0.25, 0.8174], ["O", "4c", 0.1527, 0.25, 0.6954], ["S", "4c", 0.2549, 0.25, 0.4164]], "relaxed_in": "r²SCAN", "starting_structure": "a calculated one from the Open Quantum Materials Database"}, "values": {"r²SCAN_gap_without_the_coupling_eV": 3.09, "r²SCAN_gap_with_the_coupling_eV": 3.08, "valence_top_at": "Γ", "conduction_bottom_at": "Γ", "valence_spin_splitting_meV": 0, "valence_spin_splitting_coefficient_α_eV_Å": 0, "conduction_spin_splitting_meV": 0, "conduction_spin_splitting_coefficient_α_eV_Å": 0}, "ground_state": {"method": "r²SCAN", "program": "dft", "energy_above_hull_meV_per_atom": 9, "magnetic_order": "none"}, "notes_on_the_results": {"notes": ["Without the coupling, the valence edge at Γ has three levels within 111 meV. With it, the second pair of levels there lies 34 meV lower than the first, and the third 125 meV lower. The closest fit to one threefold level has a split-off energy of 46 meV. That doesn't count as a value, since unrelated levels can fit so small an energy by chance.", "Without the coupling, the conduction edge isn't a threefold level that lies clear of the other bands, so it gets no split-off energy.", "The remaining notes are on the crystal's structure and ground state.", "The crystal lies 9 meV per atom above another structure of this formula, one from OQMD in space group P6_3mc."]}, "run_times": {"this_property": ["r²SCAN+SOC single point with band energies (16 atoms, 30 k-points, with a search for the band edges over many further k-points): 18 s on 16 vCPUs (AMD EPYC)."]}}